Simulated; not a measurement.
{"formula": "NaCuTiO3", "space_group": "Pnma", "property": "Bader charges", "method": {"name": "r²SCAN, with Bader's analysis of the density", "program": "our DFT code", "known_error": "In our tests on over 100 crystals, our DFT code's and VASP's mean charges of an element differed by 0.01 e in the median, and by about 0.3 e at most, in perchlorates, where our DFT code's match a calculation with all the electrons."}, "notes": ["Sites are numbered by element in the order of the structure's list, and are given only where an element's atoms differ by 0.05 e or more.", "A Bader charge is not an oxidation state: in a salt it's usually smaller, and in an alloy it also counts how the atoms share the space.", "Our own script averages the atoms' charges, and gives any maximum of the density on a bond between two like atoms of a non-metal or metalloid to those atoms.", "The remaining notes are on the crystal's structure and ground state.", "r²SCAN binds monovalent Cu in oxides too weakly against divalent Cu and the metal, by about 0.1 eV for each Cu atom in our test against measurement. So it makes Cu₂O unstable against CuO and Cu, though the real one is stable.", "r²SCAN puts Cu's and Ag's filled d levels too high, so such a compound's gap is typically 0.8 to 1.5 eV too narrow, and can close."], "structure": {"cell": {"a": 12.069, "b": 2.967, "c": 8.224}, "sites": [["Na", "4c", 0.2146, 0.25, 0.1223], ["Cu", "4c", 0.0887, 0.25, 0.4736], ["Ti", "4c", 0.0392, 0.25, 0.8312], ["O", "4c", 0.0529, 0.25, 0.259], ["O", "4c", 0.1465, 0.25, 0.6788], ["O", "4c", 0.4075, 0.25, 0.4682]], "relaxed_in": "r²SCAN", "starting_structure": "a calculated one from the Open Quantum Materials Database"}, "values": {"mean_charges_e": {"Na": 0.87, "Cu": 0.56, "Ti": 2.3, "O": -1.24}, "charges_of_unlike_sites_e": {"O1": -1.25, "O2": -1.18, "O3": -1.3}, "mean_basin_volumes_Å3": {"Na": 8.5, "Cu": 16.1, "Ti": 7.1, "O": 14.0}}, "ground_state": {"method": "r²SCAN", "program": "our DFT code", "energy_above_hull_meV_per_atom": 47, "magnetic_order": "none"}, "run_times": {"this_property": ["Our DFT code, r²SCAN single point with Bader charges (24 atoms, 162 k-points): 20 s on 16 vCPUs (Intel Xeon)."]}}